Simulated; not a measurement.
{"formula": "LaRhF6", "space_group": "Fm-3m", "property": "electric field gradients and quadrupole couplings", "method": {"name": "r²SCAN", "program": "dft", "known_error": "In our tests on 74 crystals, 83 quadrupole couplings of various elements lay typically 10% from the measured ones, and within 25% four times in five, though small ones can be far off."}, "notes": ["The gradients are for atoms at rest. Vzz is the tensor's principal value of largest size.", "The remaining notes are on the crystal's structure and ground state.", "In our tests on compounds of Rh, Ir, Pd, Pt or Au with oxygen or a halogen, the gap in r²SCAN was typically 30 to 50% narrower than HSE06's, which may itself be too wide."], "values": {"sites": {"La": {"Vzz_1e21_V_per_m2": 0.0}, "Rh": {"Vzz_1e21_V_per_m2": 0.0}, "F": {"Vzz_1e21_V_per_m2": 14.7, "asymmetry": 0.0, "Vzz_axis": "along ⟨100⟩ (towards a neighbouring Rh)"}}}, "structure": {"cell": {"a": 8.586}, "sites": [["La", "4a", 0, 0, 0], ["Rh", "4b", 0.5, 0.5, 0.5], ["F", "24e", 0.2702, 0, 0]], "relaxed_in": "r²SCAN", "starting_structure": "a calculated one from the Alexandria database"}, "ground_state": {"method": "r²SCAN", "program": "dft", "energy_above_hull_meV_per_atom": 105, "magnetic_order": "none"}, "notes_on_the_results": {"notes": ["Among the atoms of F, Vzz lies along 3 different directions.", "By Löwdin's projections, F's p orbital along the axis of Vzz holds 1.71 electrons, and the two across it 1.94 each on average. These counts move charge from anions to cations, so they compare only between sites with like neighbours, and to about 0.03 electron. In our tests such counts followed large changes of a gradient, but not always those of about 10%."]}, "run_times": {"this_property": ["r²SCAN single point with electric field gradients (8 atoms, 6×6×6 k-mesh): 5 s on 4 vCPUs (AMD EPYC).", "r²SCAN single point (8 atoms, 6×6×6 k-mesh): 5 s on 4 vCPUs (AMD EPYC).", "Together these used 40 vCPU-seconds."]}}